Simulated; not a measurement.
{"formula": "HoFeGe2", "space_group": "P2_1/m", "property": "magnetic ground state among collinear orders", "method": {"name": "r²SCAN", "program": "our DFT code", "known_error": "On metals of V to Ni other than oxides and halides in our tests, it told rightly whether a magnet has a net moment or is an antiferromagnet in 82 of 96, made strong magnets' net moments 14% too large on average, and gave moments to 13 of 22 that have no magnetic order. Its competing phases and elements may have used one too. Put on one zero, their energies agreed within 0.13 meV per atom in nine of ten, but about one magnetic run in fifty ended in another state."}, "notes": ["The moments are spins alone, and a site's is that within a sphere whose radius is about 0.4 of its atom's shortest bond.", "Ho is calculated as trivalent, with its 4f electrons held in the core, so their moment and levels are left out. Its PAW file is pslibrary's, regenerated with an added f projector that was set by agreement with VASP.", "r²SCAN puts the magnetic metals Cr, Fe and Co too low in energy beside many of their compounds, so one that has been made can seem unstable, most of all where that element is among its competing phases.", "r²SCAN can give a metal moments that are too large, or that the real one lacks, and can choose the wrong order."], "caution": "Some of these results are doubtful; see the notes after them.", "structure": {"cell": {"a": 4.304, "b": 4.171, "c": 8.246, "beta": 103.33}, "sites": [["Ho", "2e", 0.1435, 0.25, 0.2162], ["Fe", "2e", 0.3711, 0.25, 0.6231], ["Ge", "2e", 0.414, 0.25, 0.9054], ["Ge", "2e", 0.8018, 0.25, 0.4999]], "relaxed_in": "r²SCAN", "starting_structure": "a calculated one from the Materials Project"}, "values": {"magnetic_order_without_4f_moments": "antiferromagnetic", "kind_of_order_is_decided_in_this_method": true, "net_moment_without_4f_moments_μB_per_formula_unit": 0.0, "site_moments_without_4f_moments_μB": {"Fe": [1.71, -1.71]}, "list_of_orders_from_another_structure_or_filling": [{"order": "the ground state's order (spins opposed in half of the Fe–Fe pairs at 3.57 Å, all at 4.27 Å, none at 4.31 Å and all at 6.38 Å)", "energy_meV_per_magnetic_atom": -21}, {"order": "spins opposed in half of the Fe–Fe pairs at 3.57 Å, all at 4.27 Å, none at 4.31 Å and none at 6.38 Å", "energy_meV_per_magnetic_atom": -14.4}, {"order": "spins opposed in half of the Fe–Fe pairs at 3.57 Å, none at 4.27 Å, all at 4.31 Å and half at 6.38 Å", "energy_meV_per_magnetic_atom": -14.1}, {"order": "parallel spins", "energy_meV_per_magnetic_atom": 0}, {"order": "spins opposed in all of the Fe–Fe pairs at 3.57 Å, none at 4.27 Å, none at 4.31 Å and none at 6.38 Å", "energy_meV_per_magnetic_atom": 2.4}]}, "ground_state": {"method": "r²SCAN", "program": "our DFT code", "energy_above_hull_meV_per_atom": 89}, "notes_on_the_results": {"notes": ["By their coarse meshes of k-points, the list's energies can be several meV off.", "The runs in the list of orders had another structure, spin state or filling of the orbitals than the ground state, so their energies don't measure the coupling of its spins.", "The crystal's relaxation began in space group Cmcm with 8 atoms in the primitive cell, and didn't keep that symmetry.", "Spins are parallel out to 3.28 Å, and opposed in all of the Fe–Fe pairs at 3.96 Å and in none at 4.17 Å. The spins form alternating (101) layers, 3.4 Å apart.", "This is the lowest state found from 14 collinear starts. The list's distances and energies, per Fe, are from rougher runs with fewer k-points, on the structure to which parallel spins first relaxed. With the two compared states relaxed and with the full k-points, this state lies 68 meV per Fe below parallel spins. The list leaves out further states, from +7.4 up.", "This order ends lower than in the list, after a relaxation that strains the crystal by up to 3.4% and shifts atoms by up to 0.26 Å.", "Parallel spins gain 168 meV per Fe by a distortion that changes the crystal's symmetry, to which an opposed order led, and the comparison allows for that."]}}